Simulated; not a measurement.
{"material": "amorphous Sc₀.₇Sr₀.₃O₁.₃₅ on GaN", "family": "amorphous insulators on GaN and silicon carbide", "design": {"channel": "GaN", "host": "Sc", "guest": "Sr", "share": 0.3, "nitrogen": 0}, "what": "one cell of amorphous Sc₀.₇Sr₀.₃O₁.₃₅", "formula": "Sc30Sr13O58", "method": "Quenched from the melt with the learned potential PET-MAD, which also gave the vibrations, and relaxed with its cell in r²SCAN (our DFT code). The gap with vibrations is from one snapshot, so its difference from the gap at rest is noisy. A gap is at Γ. It passes over one filled level for every 20 anions, and up to as many empty ones that are spread over fewer than ten atoms. Our DFT code is version 0.2.0, and VASP is version 6.6.1, in our patched build r10. PET-MAD gives forces in two ways, as the gradient of its energy and by a quicker direct prediction, which needn't agree with it. This cell was quenched with the gradient, and the glasses in the method's own check against measurements with the direct forces. The optical permittivity is from r²SCAN in VASP.", "check_against_measurements": {"summary": "Barriers for holes were compared with 18 photoemission values from three groups, mostly of simple oxides on GaN. A change of insulator within one group's values was 0.63 eV off, against 1.03 eV for predicting no change, but among the metal oxides alone it was hardly better than predicting no change. Barriers for electrons failed the same check (1.6 eV off, no better than no change), and oxynitrides, the interface's own dipole and the other properties are unchecked.", "properties": {"barrier for holes": {"bar": "missed, with an error in a change of 0.63 eV, where 0.5 was allowed and predicting no change gives 1.03", "least_change_taken_as_resolved": "0.65 eV"}}, "failed": {"barrier for electrons": "an error in a change of 1.63 eV, against a bar of 0.50 and 1.60 for predicting no change"}}, "known_limit": "Against 12 measured cases on GaN and SiC, ten of this method's conduction edges were within about 0.8 eV, as often high as low. MgO's was about 3 eV too low, and that of an oxide of Al and Ti 1.5 eV too high. So a change in the barrier for electrons between insulators was no better than predicting none.", "caveats": ["By our own rule, a cell is partly crystallised if its cations' strongest Bragg peak is over half a perfect crystal's. Glassy ones have 0.15 to 0.4 of it, and some lie between.", "The hybrid's gaps of these glasses can miss those of real films by about 2 eV either way. Silica's is 9.9 eV against a measured 8.9 (Afanas'ev and Stesmans, 2000), and MgO's barriers on GaN are 2.3 eV for holes and 0.1 for electrons, against a measured 1.2 and 2.8 (Supardan and colleagues, 2019)."], "quench_ps": 14.4, "partly_crystallised": false, "density_g_cm3": 3.819, "optical_permittivity_zz": 3.709, "gap_ev": {"r2scan": 4.255, "hse06": 5.228, "dielectric_dependent_pbe0": 6.14, "dielectric_dependent_pbe0_with_vibrations": 6.019}, "cations": {"Sc": {"anions_around": 5.367, "median_bond_angstrom": 2.076}, "Sr": {"anions_around": 6.462, "median_bond_angstrom": 2.556}}, "largest_force_left_ev_angstrom": 0.034, "structure_from_learned_potential": {"lattice_angstrom": [[11.424, 0.0, 0.0], [0.0, 11.424, 0.0], [0.0, 0.0, 11.424]], "sites_fractional": [["O", 0.7333, 0.7037, 0.5754], ["O", 0.808, 0.4906, 0.7365], ["O", 0.4674, 0.0119, 0.7748], ["O", 0.9482, 0.7161, 0.2624], ["Sc", 0.3566, 0.6608, 0.1044], ["O", 0.1776, 0.4072, 0.8133], ["O", 0.9475, 0.8163, 0.7637], ["O", 0.0118, 0.5876, 0.8298], ["O", 0.4762, 0.0453, 0.2818], ["Sc", 0.4418, 0.1013, 0.9251], ["Sc", 0.8512, 0.846, 0.9174], ["O", 0.6988, 0.2526, 0.6788], ["O", 0.2347, 0.6921, 0.9657], ["Sc", 0.8431, 0.4244, 0.9114], ["O", 0.0774, 0.4516, 0.3353], ["O", 0.7927, 0.3694, 0.4729], ["Sc", 0.5348, 0.1795, 0.1857], ["O", 0.8116, 0.5685, 0.0307], ["Sr", 0.6382, 0.0248, 0.4229], ["O", 0.6797, 0.0269, 0.6365], ["Sc", 0.0639, 0.2745, 0.8398], ["Sr", 0.679, 0.4358, 0.1484], ["Sr", 0.1865, 0.8993, 0.0659], ["Sc", 0.0427, 0.0203, 0.8167], ["O", 0.4465, 0.7242, 0.7155], ["Sc", 0.845, 0.3517, 0.6398], ["Sc", 0.0281, 0.3904, 0.1745], ["Sr", 0.3039, 0.9013, 0.6644], ["O", 0.5053, 0.5583, 0.5216], ["O", 0.1994, 0.3396, 0.1014], ["Sr", 0.8545, 0.1498, 0.0479], ["O", 0.0049, 0.3826, 0.9812], ["O", 0.5002, 0.7206, 0.0221], ["Sc", 0.1677, 0.1679, 0.0997], ["Sc", 0.3507, 0.1427, 0.396], ["O", 0.7324, 0.7336, 0.8396], ["Sc", 0.0778, 0.1264, 0.568], ["Sc", 0.102, 0.5261, 0.6812], ["Sc", 0.3619, 0.6361, 0.8428], ["Sr", 0.8744, 0.5586, 0.399], ["O", 0.552, 0.8239, 0.3681], ["Sc", 0.8797, 0.871, 0.2189], ["O", 0.8969, 0.2626, 0.7946], ["O", 0.4206, 0.2836, 0.2955], ["Sc", 0.3808, 0.8642, 0.3706], ["Sc", 0.3511, 0.6141, 0.5866], ["Sc", 0.6671, 0.6648, 0.9843], ["Sc", 0.1611, 0.4893, 0.9701], ["O", 0.6864, 0.2199, 0.2769], ["O", 0.0883, 0.9856, 0.4703], ["O", 0.566, 0.0737, 0.0444], ["O", 0.4664, 0.246, 0.8212], ["O", 0.3537, 0.548, 0.2361], ["O", 0.7627, 0.8194, 0.0803], ["O", 0.6056, 0.5153, 0.9209], ["O", 0.0269, 0.3698, 0.6206], ["O", 0.0582, 0.1319, 0.9561], ["O", 0.1448, 0.147, 0.7344], ["O", 0.3179, 0.8013, 0.2082], ["O", 0.2227, 0.6613, 0.7275], ["Sc", 0.8023, 0.1125, 0.7361], ["Sc", 0.3547, 0.3905, 0.1696], ["O", 0.2217, 0.2216, 0.4984], ["O", 0.9959, 0.2145, 0.2017], ["Sc", 0.8498, 0.2728, 0.3372], ["O", 0.845, 0.0139, 0.8796], ["Sr", 0.1793, 0.6351, 0.3323], ["Sr", 0.6095, 0.553, 0.7073], ["Sr", 0.3138, 0.3093, 0.675], ["O", 0.4141, 0.4894, 0.7607], ["O", 0.0115, 0.9725, 0.1772], ["Sr", 0.5552, 0.889, 0.1468], ["O", 0.2277, 0.4866, 0.5485], ["O", 0.2136, 0.1081, 0.2634], ["O", 0.6704, 0.5646, 0.329], ["O", 0.2988, 0.0848, 0.0201], ["O", 0.4918, 0.3241, 0.0778], ["O", 0.3475, 0.5005, 0.9948], ["O", 0.9984, 0.7887, 0.9978], ["Sc", 0.1003, 0.7425, 0.845], ["Sc", 0.6108, 0.6739, 0.4395], ["O", 0.0901, 0.5591, 0.1194], ["O", 0.7535, 0.3169, 0.9965], ["Sr", 0.9232, 0.8724, 0.5367], ["O", 0.3672, 0.9901, 0.4854], ["Sc", 0.8717, 0.6573, 0.7101], ["O", 0.3093, 0.7418, 0.4773], ["Sc", 0.5508, 0.1537, 0.679], ["Sc", 0.0527, 0.0741, 0.317], ["Sr", 0.5723, 0.3725, 0.4307], ["Sc", 0.1186, 0.359, 0.4696], ["O", 0.1677, 0.9063, 0.8343], ["O", 0.986, 0.6305, 0.5828], ["O", 0.9881, 0.2087, 0.4369], ["O", 0.8281, 0.9539, 0.3569], ["Sc", 0.9496, 0.6522, 0.0978], ["O", 0.9439, 0.0502, 0.6605], ["O", 0.4763, 0.2081, 0.5364], ["Sr", 0.6061, 0.8559, 0.722], ["Sc", 0.477, 0.3993, 0.9153], ["O", 0.8665, 0.4119, 0.2374]]}, "structure_after_r2scan": {"lattice_angstrom": [[11.451, -0.149, -0.295], [-0.149, 11.573, -0.189], [-0.295, -0.189, 11.22]], "sites_fractional": [["O", 0.7545, 0.6809, 0.5593], ["O", 0.8044, 0.4829, 0.7351], ["O", 0.4438, 0.0375, 0.7805], ["O", 0.954, 0.7216, 0.2651], ["Sc", 0.363, 0.6655, 0.1134], ["O", 0.1897, 0.4026, 0.8176], ["O", 0.9507, 0.8024, 0.7596], ["O", 0.0299, 0.581, 0.8382], ["O", 0.4822, 0.047, 0.2887], ["Sc", 0.4399, 0.1356, 0.9316], ["Sc", 0.8611, 0.8406, 0.9106], ["O", 0.7041, 0.2298, 0.6389], ["O", 0.2415, 0.6985, 0.9729], ["Sc", 0.8447, 0.4219, 0.9094], ["O", 0.0693, 0.4522, 0.3414], ["O", 0.7966, 0.3791, 0.4651], ["Sc", 0.5277, 0.1749, 0.1859], ["O", 0.8211, 0.5688, 0.0304], ["Sr", 0.6279, 0.0085, 0.4496], ["O", 0.655, 0.0114, 0.6721], ["Sc", 0.064, 0.2772, 0.8271], ["Sr", 0.6773, 0.4251, 0.1356], ["Sr", 0.193, 0.9147, 0.0797], ["Sc", 0.0467, 0.021, 0.813], ["O", 0.4543, 0.7428, 0.735], ["Sc", 0.8436, 0.3446, 0.6342], ["Sc", 0.0304, 0.3951, 0.1707], ["Sr", 0.3047, 0.9014, 0.6671], ["O", 0.5077, 0.5611, 0.5244], ["O", 0.2044, 0.3521, 0.1052], ["Sr", 0.8674, 0.1503, 0.0399], ["O", 0.0095, 0.383, 0.9749], ["O", 0.5028, 0.7281, 0.0187], ["Sc", 0.1746, 0.182, 0.0962], ["Sc", 0.3503, 0.1371, 0.3919], ["O", 0.7311, 0.7294, 0.8414], ["Sc", 0.065, 0.1202, 0.5613], ["Sc", 0.1124, 0.5226, 0.6858], ["Sc", 0.3716, 0.6516, 0.8546], ["Sr", 0.8714, 0.5616, 0.3906], ["O", 0.5443, 0.8154, 0.3762], ["Sc", 0.8711, 0.8675, 0.2219], ["O", 0.8923, 0.2544, 0.7881], ["O", 0.4192, 0.2806, 0.2869], ["Sc", 0.377, 0.8531, 0.3812], ["Sc", 0.3561, 0.6109, 0.5962], ["Sc", 0.6773, 0.6673, 0.9938], ["Sc", 0.1621, 0.4955, 0.9687], ["O", 0.6804, 0.2313, 0.2683], ["O", 0.0737, 0.9833, 0.4564], ["O", 0.5604, 0.0614, 0.0388], ["O", 0.4744, 0.2644, 0.8056], ["O", 0.3599, 0.5521, 0.2418], ["O", 0.7623, 0.8198, 0.0742], ["O", 0.6057, 0.5172, 0.9302], ["O", 0.0309, 0.358, 0.6316], ["O", 0.0629, 0.1389, 0.9503], ["O", 0.1418, 0.1445, 0.7282], ["O", 0.3153, 0.8024, 0.2136], ["O", 0.2283, 0.6651, 0.7312], ["Sc", 0.8007, 0.1018, 0.7282], ["Sc", 0.3644, 0.3972, 0.1643], ["O", 0.2075, 0.2143, 0.4799], ["O", 0.0164, 0.2228, 0.1968], ["Sc", 0.8435, 0.2791, 0.3314], ["O", 0.8515, 0.0059, 0.8749], ["Sr", 0.182, 0.6263, 0.3361], ["Sr", 0.6137, 0.5796, 0.7158], ["Sr", 0.3103, 0.3066, 0.6649], ["O", 0.4143, 0.5076, 0.7565], ["O", 0.9818, 0.9866, 0.1759], ["Sr", 0.5654, 0.8908, 0.1647], ["O", 0.2296, 0.4803, 0.552], ["O", 0.2158, 0.0886, 0.2474], ["O", 0.6623, 0.5616, 0.3135], ["O", 0.3032, 0.1027, 0.0209], ["O", 0.4809, 0.308, 0.0573], ["O", 0.3537, 0.5096, 0.9998], ["O", 0.0078, 0.7906, 0.0005], ["Sc", 0.1088, 0.7437, 0.8487], ["Sc", 0.6117, 0.6666, 0.4344], ["O", 0.098, 0.5623, 0.1255], ["O", 0.7559, 0.3104, 0.9836], ["Sr", 0.9203, 0.8574, 0.527], ["O", 0.3651, 0.9904, 0.4857], ["Sc", 0.8764, 0.6448, 0.6991], ["O", 0.3075, 0.7386, 0.4886], ["Sc", 0.543, 0.1555, 0.6795], ["Sc", 0.0572, 0.0846, 0.3079], ["Sr", 0.5743, 0.3678, 0.4363], ["Sc", 0.1084, 0.3541, 0.4703], ["O", 0.1681, 0.9092, 0.8375], ["O", 0.9935, 0.6109, 0.5833], ["O", 0.9731, 0.2055, 0.4331], ["O", 0.7899, 0.9221, 0.3572], ["Sc", 0.9626, 0.6564, 0.0979], ["O", 0.9365, 0.0367, 0.6508], ["O", 0.4636, 0.2121, 0.5344], ["Sr", 0.5828, 0.8954, 0.8274], ["Sc", 0.4698, 0.4124, 0.906], ["O", 0.8669, 0.407, 0.2246]]}, "run_times": ["r²SCAN and HSE06 on the channel's crystal in our DFT code (4 atoms): 11 s on 16 vCPUs (Intel Xeon).", "melt and quench of the insulator on the channel with PET-MAD, 10 runs (285 atoms): 1,134 to 2,320 s each on 16 vCPUs (AMD EPYC).", "r²SCAN relaxation of the stack in our DFT code, 10 runs (375 atoms): 450 to 1,058 s each on 16 vCPUs (Intel Xeon).", "melt, quench and vibrations of the glass with PET-MAD, on its energy's gradient, 6 runs (101 atoms): 3,189 to 3,337 s each on 4 vCPUs (AMD EPYC).", "r²SCAN relaxation of the glass in our DFT code, 6 runs (101 atoms): 95 to 565 s each on 16 vCPUs (AMD EPYC, Intel Xeon).", "levels of the glass in our DFT code, once with HSE06 and twice with dielectric-dependent PBE0, 6 runs (101 atoms): 229 to 600 s each on 16 vCPUs (AMD EPYC, Intel Xeon)."]}